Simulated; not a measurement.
{"formula": "La2Ni4Zn5", "space_group": "Fmmm", "property": "orbital make-up of the electronic states", "method": {"name": "r²SCAN, with Löwdin's projections of the states", "program": "our DFT code", "known_error": "In our tests on 61 crystals, our DFT code and VASP agreed within 0.05 eV on a centre and 1 point on a share nine times in ten, but another choice of orbitals often changes a share by 10 to 60% of itself, and typically moves a centre by 0.1 eV, or by 0.3 for an early metal's d and 0.7 for a metal's p."}, "notes": ["Our DFT code projects the states on free atoms' orbitals, made orthogonal by Löwdin's method, and our own script averages over energy, so counts and shares are approximate.", "A shell's centre is the mean energy of the middle 80% of its filled states, over all its element's atoms, and its marks are the means around their 10% and 90% points. Its count includes its share of the bonds, so a formally empty shell has one too.", "In our tests against measurement (in arXiv:1505.05245 and arXiv:2007.11150), r²SCAN put the d states of Zn and Cd 1.6 to 3.2 eV too high.", "Energies are from the Fermi level, and states are counted down to −12 eV, or −17 for La 5d and Zn 3d. A shell may have gaps between its marks, so its centre is a mean and needn't be a level. Weight in a distant band can pull a mark far out, and the centre too.", "Densities of states are of both spins, and are converged to about 5%, except beside narrow peaks and in dips. Those at the Fermi level are averaged over about 0.1 eV, so beside a steep edge they take in its tail.", "The rest of the states lies in shells that aren't named, such as most elements' outer s, or in no orbital, as between the atoms. Most metals' empty p shells aren't projected on, so their neighbours' counts and shares take in part of that weight.", "The d shell of La is wide enough to take in part of the neighbours' states, so its weight in the filled states and at the Fermi level can be too high.", "The f shell of La is empty in the free atom, so its count is mixed in from other states, and its weight in the filled states and at the Fermi level depends much on the projection."], "values": {"filled_shells": {"La 5d": {"electrons_per_atom": 2.8, "centre_eV": -2.3, "lower_mark_eV": -6.0, "upper_mark_eV": -0.3}, "La 4f": {"electrons_per_atom": 0.2, "centre_eV": -1.63, "lower_mark_eV": -4.4, "upper_mark_eV": -0.3}, "Ni 3d": {"electrons_per_atom": 9.0, "centre_eV": -1.57, "lower_mark_eV": -2.6, "upper_mark_eV": -0.8}, "Zn 3d": {"electrons_per_atom": 10.0, "centre_eV": -7.37, "lower_mark_eV": -7.8, "upper_mark_eV": -7.0}}, "states_at_the_fermi_level_per_eV_per_atom": 0.51, "mean_states_per_eV_per_atom_in_ranges_from_the_fermi_level": {"−1.5 to 0 eV": 1.34, "−0.3 to 0 eV": 0.54, "0 to 0.3 eV": 0.5, "0 to 1.5 eV": 0.47}, "shares_at_the_fermi_level_percent": {"La 5d": 30, "Ni 3d": 29, "La 4f": 3, "Zn 3d": 1, "the rest": 37}, "states_at_the_fermi_level_per_eV_per_atom_of_its_element": {"La 5d": 0.82, "La 4f": 0.085, "Ni 3d": 0.41, "Zn 3d": 0.012}}, "structure": {"cell": {"a": 5.11, "b": 9.269, "c": 15.572}, "sites": [["La", "8i", 0, 0, 0.3564], ["Ni", "16m", 0, 0.1557, 0.1266], ["Zn", "4a", 0, 0, 0], ["Zn", "8e", 0.25, 0.25, 0], ["Zn", "8f", 0.25, 0.25, 0.25]], "relaxed_in": "r²SCAN", "starting_structure": "a calculated one from the Alexandria database"}, "ground_state": {"method": "r²SCAN", "program": "our DFT code", "energy_above_hull_meV_per_atom": 51, "magnetic_order": "none"}, "notes_on_the_results": {"notes": ["Within 1.5 eV of the Fermi level the density of states, per eV and atom and averaged over about 0.1 eV, is highest (2.54) at −1.45 eV. It stays above half of that from −2.23 to −0.78 eV, which reaches beyond those 1.5 eV. Within 1.5 eV of the Fermi level it is lowest (0.35) at +1.35 eV."]}, "run_times": {"this_property": ["Our DFT code, r²SCAN single point with density of states (11 atoms, 8×8×8 k-mesh, 15×15×15 k-mesh for the density of states): 48 s on 16 vCPUs (AMD EPYC)."]}}